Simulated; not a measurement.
{"formula": "CsSn4O8", "space_group": "I4/m", "property": "Mössbauer parameters", "of": {"nucleus": "119Sn"}, "method": {"name": "r²SCAN", "program": "dft", "known_error": "In our tests its isomer shifts missed 27 measured ones by 0.12 mm/s on average, and its splittings were typically a quarter off, and too large for tin(II)."}, "notes": ["The parameters are for atoms at rest. Velocities are for the γ ray of 23.87 keV. The splitting has the sign of eQVzz, for the excited level's tabulated quadrupole moment Q of −132 mb (Stone, IAEA, INDC(NDS)-0833, 2021).", "The isomer shift is against CaSnO₃ or SnO₂, from the density at the nucleus by a straight line that is fitted to the measured shifts of 27 sites. How well it ranks similar crystals hasn't been tested.", "Spin–orbit coupling is left out, which can move the gradients at and beside Sn. In our tests it moved some heavy elements' by next to nothing, and Bi's in Bi₂Se₃ by over half."], "structure": {"cell": {"a": 10.789, "c": 3.287}, "sites": [["Cs", "2a", 0, 0, 0], ["Sn", "8h", 0.1515, 0.3372, 0], ["O", "8h", 0.0407, 0.666, 0], ["O", "8h", 0.2914, 0.6567, 0]], "relaxed_in": "r²SCAN", "starting_structure": "a calculated one, made by putting other elements into a structure from the Materials Project or the Crystallography Open Database and relaxing it with the learned potential PET-OMat"}, "values": {"sites": {"Sn": {"isomer_shift_mm_per_s": 0.7, "quadrupole_splitting_mm_per_s": -0.55, "Vzz_1e21_V_per_m2": 6.67, "asymmetry": 0.12, "Vzz_axis": "at right angles to c"}}}, "ground_state": {"method": "r²SCAN", "program": "dft", "energy_above_hull_meV_per_atom": 40, "magnetic_order": "none"}, "notes_on_the_results": {"notes": ["By Löwdin's projections, Sn's valence shell holds 0.95 s and 1.44 p electrons, of which the p orbital along the axis of Vzz holds 0.46 electrons, and the two across it 0.49 each on average. These counts move charge from anions to cations, so they compare only between sites with like neighbours, and to about 0.03 electron. In our tests an imbalance of under 0.2 electron followed the gradient poorly. In a few test crystals an s electron was worth about +3.6 mm/s of shift, and a p electron −0.4.", "The remaining notes are on the crystal's structure and ground state.", "The ground state's Fermi level lies about 2.3 eV above a gap of about 2.1 eV, with 1 electron between them for every 13 atoms."]}, "run_times": {"this_property": ["r²SCAN single point with electric field gradients, 2 runs (13 atoms): 14 s (625 k-points) and 15 s (1,029 k-points) on 16 vCPUs (Intel Xeon).", "r²SCAN single point (13 atoms, 625 k-points): 14 s on 16 vCPUs (Intel Xeon).", "Together these used 11 vCPU-minutes."]}}